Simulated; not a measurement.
{"formula": "AgTe", "space_group": "Pnma", "property": "a calculation that gave no result", "of": "relaxed structure and ground state", "method": {"name": "HSE06", "program": "VASP 6.6.1", "in_general": "The crystal is relaxed with density functional theory in VASP, a plane-wave PAW code, using HSE06, a hybrid functional with a quarter of exact exchange at short range, with spin. DFT starts from a learned potential's guess (PET-MAD or PET-OMat) where that lies near the starting structure, and from the starting structure too where the guess goes far. A few collinear magnetic orders are tried wherever a moment survives, and the relaxation keeps the starting symmetry unless such an order lowers it. All this is at 0 K, for perfectly ordered crystals, without zero-point energy, spin–orbit coupling, a Hubbard U or long-range dispersion forces. VASP gives the energies, forces and stresses, and our own optimiser moves the atoms and the cell, with the stress corrected for the finite cutoff."}, "notes": ["Its times may leave out other runs that it had begun."], "structure": {"relaxed_in": null, "starting_structure": "a measured one from the Crystallography Open Database", "before_relaxation": {"space_group": "Pnma", "cell": {"a": 20.1, "b": 8.882, "c": 4.614}, "sites": [["Ag", "4c", 0.0513, 0.25, 0.1669], ["Ag", "4c", 0.3442, 0.25, 0.2433], ["Ag", "8d", 0.0656, 0.0201, 0.6499], ["Te", "4c", 0.2368, 0.25, 0.851], ["Te", "4c", 0.4664, 0.25, 0.8417], ["Te", "8d", 0.1578, 0.0228, 0.0999]]}}, "notes_on_the_results": {"notes": ["The cell is over our size limit for HSE06 in VASP, which counts its volume, electrons and k-points."]}, "run_times": {"this_calculation": ["The learned potential PET-MAD, first guess at the structure, which DFT may not use (32 atoms): 17 s on 4 vCPUs (Intel Xeon).", "VASP, r²SCAN single point, 3 runs (32 atoms): from 16 min (30 k-points) to 25 min (48 k-points) on 16 vCPUs (AMD EPYC), summing to 57 min.", "The learned potential PET-OMat, finite-difference Hessian to precondition DFT's relaxation (32 atoms): 10 s on 4 vCPUs (Intel Xeon).", "VASP, r²SCAN relaxation (32 atoms, 12 k-points, 7 steps): 40 min on 16 vCPUs (Intel Xeon).", "Together these used 26 vCPU-hours."]}}